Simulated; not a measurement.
{"formula": "LaPdAuZn", "space_group": "R3m", "property": "Bader charges", "method": {"name": "r²SCAN, with Bader's analysis of the density", "program": "our DFT code", "known_error": "In our tests on over 100 crystals, our DFT code's and VASP's mean charges of an element differed by 0.01 e in the median, and by about 0.3 e at most, in perchlorates, where our DFT code's match a calculation with all the electrons."}, "notes": ["A Bader charge is not an oxidation state: in a salt it's usually smaller, and in an alloy it also counts how the atoms share the space.", "Our own script averages the atoms' charges, and gives any maximum of the density on a bond between two like atoms of a non-metal or metalloid to those atoms.", "Electrons between the atoms, as in an electride, count as an atom's unless the density has a maximum there.", "The values leave out spin–orbit coupling."], "values": {"mean_charges_e": {"La": 1.61, "Pd": -0.85, "Au": -1.03, "Zn": 0.27}, "mean_basin_volumes_Å3": {"La": 22.1, "Pd": 22.6, "Au": 25.8, "Zn": 15.3}}, "structure": {"cell": {"a": 4.469, "c": 14.867}, "sites": [["La", "3a", 0, 0, 0], ["Pd", "3a", 0, 0, 0.2116], ["Au", "3a", 0, 0, 0.7889], ["Zn", "3a", 0, 0, 0.5107]], "relaxed_in": "r²SCAN", "starting_structure": "a calculated one from the Alexandria database"}, "ground_state": {"method": "r²SCAN", "program": "our DFT code", "energy_above_hull_meV_per_atom": 35, "magnetic_order": "none"}, "run_times": {"this_property": ["Our DFT code, r²SCAN single point with Bader charges (4 atoms, 2,700 k-points): 40 s on 4 vCPUs (AMD EPYC)."]}}